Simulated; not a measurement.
{"material": "amorphous Hf₀.₈Pr₀.₂O₁.₆₃N₀.₁₈ on AlGaAs₂", "family": "amorphous insulators on silicon, germanium and other cubic channels", "design": {"channel": "AlGaAs2", "host": "Hf", "guest": "Pr", "share": 0.2, "nitrogen": 0.1}, "what": "one periodic stack of amorphous Hf₀.₈Pr₀.₂O₁.₆₃N₀.₁₈ and AlGaAs₂(001), with two interfaces", "formula": "Al24Ga24Hf36Pr9As40N9O84", "method": "A stack is periodic, with two abrupt interfaces on AlGaAs₂(001), and has no native oxide, interlayer, hydrogen or fixed charge. Both of the channel's faces end in Al and Ga. The insulator has just enough extra anions to take the electrons of the faces' cut bonds. The channel is an unstrained, ordered cell of eight atoms, and not a random alloy. The insulator was melted and quenched between the faces by the learned potential PET-MAD, with every mass set to 25 u, under restraints that keep the channel whole, its back bonds free of anions, the anions apart and the film unpolarised. Then r²SCAN relaxed it for up to about eight steps at one k-point, with the channel's inner planes held, and lined up the two sides by the potentials at their atoms. The insulator's edges are medians over 6 cells of the glass alone, which PET-MAD quenched and r²SCAN relaxed. They are from PBE0 with 1/ε∞ of exact exchange, in one snapshot of PET-MAD's zero-point and 300 K vibrations. The channel's edges are HSE06's at r²SCAN's lattice, with the valence edge raised as spin–orbit coupling raises r²SCAN's. The code is our DFT code, but for the channel's lattice and spin–orbit shift and the glass's ε∞, which are VASP's.", "check_against_measurements": {"summary": "This method failed its check, against internal photoemission from one group on 12 channels and photoemission from seven groups on silicon. Between channels, a change in the insulator's conduction edge over the channel's valence edge was 0.68 eV off (root mean square), where 0.5 was allowed and predicting no change gives 0.70. A change of insulator was 0.69 eV off for electrons, against 0.64, and 0.87 for holes, against 0.92. Without silica, both were about twice as far off as predicting no change. Against internal photoemission, the conduction edges of insulators other than silica lay 0.5 eV too low on silicon, on average, and 0.5 eV too high on germanium. Barriers for holes were 0.7 eV too high on average, and Al₂O₃'s and HfO₂'s on silicon 0.9 to 2.3 eV too high. Nine of the alloy channels weren't compared, SiGe among them. The channel's gap, which the barrier for electrons subtracts, is unchecked, as are the density, the permittivity and the bonds.", "properties": {}}, "known_limit": "Where our DFT code holds a lanthanide's 4f shell in the core, it uses pslibrary's PAW files with an added f projector. That projector was set by agreement with VASP, so a repeat in VASP isn't wholly independent.", "caveats": ["The potential feels no long-range field, and it sets where the ions near the interface end up, and so the interface's dipole. Melting eight pairs again in r²SCAN moved their mean barriers by up to 0.7 eV, and the standard errors leave that out.", "A stack has a gap if r²SCAN gives it over 0.3 eV at its one k-point. The others are averaged in, and the mean is unsound if they are the majority.", "The learned potential treated Pr as La. DFT has Pr with its 4f shell in the core, so the edges leave out any 4f levels.", "By our own rule, a cell is partly crystallised if its cations' strongest Bragg peak is over half a perfect crystal's. Glassy ones have 0.15 to 0.4 of it, and some lie between.", "The hybrid's gaps of these glasses can miss those of real films by about 2 eV either way. Silica's is 9.9 eV against a measured 8.9 (Afanas'ev and Stesmans, 2000)."], "this_stack": {"electron_barrier_ev": 1.236, "hole_barrier_ev": 2.221, "r2scan_gap_at_one_k_point_ev": 2.125}, "mean_of_all_stacks": {"electron_barrier_ev": 1.237, "hole_barrier_ev": 2.22, "percent_with_a_gap": 100.0}, "partly_crystallised": false, "strongest_bragg_peak_of_the_cations": 0.255, "mean_atom_of_the_channel_faces": {"bonds_to_insulator_anions": 2.0, "bonds_to_insulator_cations": 0.438, "bonds_along_the_face": 0.0, "share_with_under_four_bonds": 0.062}, "largest_force_left_ev_angstrom": 0.126, "quench_ps": 13.8, "structure_from_learned_potential": {"lattice_angstrom": [[11.347, 0.0, 0.0], [0.0, 11.347, 0.0], [0.0, 0.0, 31.543]], "sites_fractional": [["Al", 0.9828, 0.9796, 0.4475], ["Ga", 0.2781, 0.2626, 0.4408], ["Al", 0.0399, 0.5277, 0.4523], ["Ga", 0.2552, 0.7602, 0.4476], ["Al", 0.493, 0.01, 0.4494], ["Ga", 0.7127, 0.2109, 0.4572], ["Al", 0.4958, 0.4617, 0.4566], ["Ga", 0.7683, 0.7717, 0.4411], ["As", 0.1258, 0.3765, 0.406], ["As", 0.3836, 0.1265, 0.3969], ["As", 0.1261, 0.8765, 0.4015], ["As", 0.3906, 0.6217, 0.4117], ["As", 0.6304, 0.3671, 0.4072], ["As", 0.8677, 0.1241, 0.4078], ["As", 0.6197, 0.8818, 0.4042], ["As", 0.8832, 0.6196, 0.4064], ["Al", 0.9957, 0.2475, 0.3616], ["Ga", 0.2492, 0.0011, 0.3579], ["Al", 0.0012, 0.7483, 0.3591], ["Ga", 0.2563, 0.5055, 0.3619], ["Al", 0.5074, 0.2568, 0.3576], ["Ga", 0.7504, 0.0027, 0.3596], ["Al", 0.5006, 0.7478, 0.3611], ["Ga", 0.7513, 0.4979, 0.3616], ["As", 0.1246, 0.125, 0.3148], ["As", 0.3754, 0.375, 0.3148], ["As", 0.1246, 0.625, 0.3148], ["As", 0.3754, 0.875, 0.3148], ["As", 0.6246, 0.125, 0.3148], ["As", 0.8754, 0.375, 0.3148], ["As", 0.6246, 0.625, 0.3148], ["As", 0.8754, 0.875, 0.3148], ["Al", 0.0, 0.0, 0.2698], ["Ga", 0.25, 0.25, 0.2698], ["Al", 0.0, 0.5, 0.2698], ["Ga", 0.25, 0.75, 0.2698], ["Al", 0.5, 0.0, 0.2698], ["Ga", 0.75, 0.25, 0.2698], ["Al", 0.5, 0.5, 0.2698], ["Ga", 0.75, 0.75, 0.2698], ["As", 0.1246, 0.375, 0.2248], ["As", 0.3754, 0.125, 0.2248], ["As", 0.1246, 0.875, 0.2248], ["As", 0.3754, 0.625, 0.2248], ["As", 0.6246, 0.375, 0.2248], ["As", 0.8754, 0.125, 0.2248], ["As", 0.6246, 0.875, 0.2248], ["As", 0.8754, 0.625, 0.2248], ["Al", 0.0, 0.25, 0.1799], ["Ga", 0.25, 0.0, 0.1799], ["Al", 0.0, 0.75, 0.1799], ["Ga", 0.25, 0.5, 0.1799], ["Al", 0.5, 0.25, 0.1799], ["Ga", 0.75, 0.0, 0.1799], ["Al", 0.5, 0.75, 0.1799], ["Ga", 0.75, 0.5, 0.1799], ["As", 0.1246, 0.125, 0.1349], ["As", 0.3754, 0.375, 0.1349], ["As", 0.1246, 0.625, 0.1349], ["As", 0.3754, 0.875, 0.1349], ["As", 0.6246, 0.125, 0.1349], ["As", 0.8754, 0.375, 0.1349], ["As", 0.6246, 0.625, 0.1349], ["As", 0.8754, 0.875, 0.1349], ["Al", 0.9986, 0.0009, 0.0891], ["Ga", 0.2492, 0.2513, 0.091], ["Al", 0.994, 0.5018, 0.089], ["Ga", 0.2488, 0.7507, 0.0906], ["Al", 0.5051, 0.0018, 0.0884], ["Ga", 0.7509, 0.2484, 0.0879], ["Al", 0.4981, 0.5056, 0.0903], ["Ga", 0.7506, 0.7482, 0.0869], ["As", 0.1222, 0.3741, 0.0465], ["As", 0.3832, 0.1381, 0.0449], ["As", 0.1213, 0.8701, 0.046], ["As", 0.3776, 0.6339, 0.045], ["As", 0.6178, 0.3794, 0.0438], ["As", 0.8809, 0.1263, 0.0403], ["As", 0.6254, 0.8781, 0.0399], ["As", 0.8845, 0.6319, 0.0405], ["Al", 0.046, 0.2202, 0.0001], ["Ga", 0.2593, 0.9945, 0.01], ["Al", 0.0241, 0.7559, 0.9877], ["Ga", 0.2284, 0.5235, 0.0055], ["Al", 0.4522, 0.3069, 0.9999], ["Ga", 0.7775, 0.9786, 0.9949], ["Al", 0.4651, 0.785, 0.9977], ["Ga", 0.7436, 0.5118, 0.0033], ["O", 0.3106, 0.9336, 0.8332], ["Hf", 0.4294, 0.2126, 0.5195], ["O", 0.784, 0.5378, 0.5453], ["Hf", 0.5512, 0.5657, 0.7496], ["O", 0.9198, 0.9485, 0.5723], ["Hf", 0.1126, 0.6282, 0.914], ["O", 0.3624, 0.9438, 0.4672], ["Hf", 0.3533, 0.8345, 0.5675], ["O", 0.173, 0.3649, 0.7534], ["O", 0.8874, 0.8499, 0.9798], ["O", 0.0894, 0.2205, 0.867], ["Hf", 0.9445, 0.3791, 0.6379], ["Pr", 0.8594, 0.6449, 0.7089], ["N", 0.5738, 0.1178, 0.4829], ["Hf", 0.4007, 0.4564, 0.5891], ["Pr", 0.6713, 0.2003, 0.9117], ["Hf", 0.5231, 0.3916, 0.8261], ["O", 0.3198, 0.5476, 0.6331], ["O", 0.3219, 0.9065, 0.7517], ["Hf", 0.1452, 0.6057, 0.6392], ["O", 0.287, 0.156, 0.8093], ["O", 0.3867, 0.5297, 0.7249], ["Pr", 0.4143, 0.7106, 0.6745], ["O", 0.875, 0.8835, 0.4689], ["Hf", 0.8399, 0.8445, 0.5313], ["Pr", 0.3616, 0.3278, 0.7099], ["N", 0.1298, 0.6273, 0.9767], ["Hf", 0.6615, 0.8959, 0.7376], ["Hf", 0.6376, 0.8888, 0.6126], ["O", 0.4694, 0.7214, 0.5421], ["O", 0.3205, 0.4104, 0.8297], ["O", 0.6942, 0.0958, 0.8484], ["Hf", 0.2346, 0.0064, 0.5059], ["N", 0.4621, 0.8607, 0.6173], ["O", 0.6706, 0.8593, 0.675], ["O", 0.2431, 0.7902, 0.5073], ["N", 0.9833, 0.7284, 0.5467], ["O", 0.5757, 0.905, 0.7996], ["O", 0.0216, 0.9998, 0.8912], ["O", 0.9745, 0.5233, 0.9082], ["Hf", 0.1699, 0.3107, 0.8164], ["O", 0.0586, 0.1801, 0.7841], ["Hf", 0.6573, 0.9302, 0.8558], ["O", 0.022, 0.499, 0.5936], ["O", 0.2484, 0.1884, 0.4952], ["O", 0.5482, 0.3523, 0.7636], ["O", 0.3618, 0.8939, 0.9773], ["O", 0.1464, 0.1021, 0.9833], ["Hf", 0.6717, 0.1101, 0.5412], ["Hf", 0.2043, 0.0266, 0.7732], ["O", 0.2113, 0.7342, 0.5904], ["O", 0.1374, 0.6438, 0.4623], ["Pr", 0.1657, 0.5852, 0.7518], ["O", 0.9988, 0.7213, 0.6338], ["Hf", 0.1303, 0.123, 0.9194], ["O", 0.5752, 0.5156, 0.5863], ["O", 0.6934, 0.42, 0.8406], ["O", 0.2886, 0.6845, 0.8033], ["Hf", 0.0597, 0.8704, 0.5969], ["O", 0.0797, 0.9362, 0.8068], ["O", 0.2769, 0.2164, 0.6529], ["Pr", 0.6684, 0.605, 0.8901], ["O", 0.2851, 0.2123, 0.9043], ["O", 0.7191, 0.7301, 0.4951], ["O", 0.9798, 0.253, 0.6862], ["O", 0.6868, 0.932, 0.5441], ["Hf", 0.8766, 0.8918, 0.917], ["O", 0.3345, 0.3021, 0.5681], ["O", 0.8248, 0.2825, 0.771], ["O", 0.0434, 0.4871, 0.5057], ["N", 0.7707, 0.0253, 0.9363], ["Hf", 0.3711, 0.0994, 0.8639], ["O", 0.0622, 0.484, 0.6739], ["N", 0.566, 0.256, 0.5588], ["O", 0.0078, 0.7115, 0.7568], ["Hf", 0.1184, 0.1475, 0.6605], ["O", 0.641, 0.0629, 0.6074], ["Pr", 0.4622, 0.1578, 0.6242], ["O", 0.4701, 0.7547, 0.86], ["O", 0.2099, 0.6878, 0.6887], ["O", 0.7267, 0.5398, 0.7548], ["Hf", 0.3606, 0.5967, 0.8535], ["O", 0.7843, 0.3521, 0.6024], ["Hf", 0.66, 0.233, 0.7315], ["Hf", 0.1448, 0.878, 0.8642], ["Hf", 0.3979, 0.846, 0.9118], ["Hf", 0.7057, 0.3737, 0.5459], ["O", 0.3389, 0.4052, 0.9777], ["Hf", 0.4126, 0.8143, 0.7943], ["Hf", 0.1402, 0.6448, 0.5279], ["O", 0.5002, 0.9875, 0.8885], ["O", 0.5795, 0.4954, 0.5021], ["Pr", 0.1318, 0.3396, 0.5454], ["O", 0.0495, 0.7342, 0.8514], ["O", 0.3925, 0.0521, 0.5455], ["O", 0.0722, 0.0265, 0.4876], ["O", 0.2522, 0.5156, 0.551], ["O", 0.4987, 0.7391, 0.9457], ["O", 0.513, 0.1891, 0.7001], ["O", 0.5195, 0.7494, 0.7423], ["Hf", 0.9815, 0.3595, 0.8895], ["O", 0.8339, 0.6308, 0.8272], ["O", 0.5003, 0.2754, 0.9487], ["Hf", 0.8333, 0.4671, 0.8016], ["O", 0.7056, 0.0635, 0.7404], ["O", 0.8239, 0.5374, 0.6442], ["O", 0.8434, 0.2643, 0.8818], ["O", 0.0514, 0.2631, 0.609], ["O", 0.9455, 0.4822, 0.7467], ["O", 0.7317, 0.8014, 0.8956], ["Hf", 0.9927, 0.3122, 0.7458], ["Hf", 0.3717, 0.3682, 0.9153], ["N", 0.0089, 0.4018, 0.8242], ["O", 0.7383, 0.742, 0.5835], ["Pr", 0.8995, 0.1196, 0.8282], ["O", 0.2595, 0.7437, 0.8905], ["O", 0.4826, 0.2424, 0.8634], ["O", 0.4837, 0.3689, 0.6403], ["O", 0.1741, 0.0998, 0.7182], ["O", 0.5933, 0.5797, 0.681], ["O", 0.2488, 0.5075, 0.8997], ["O", 0.0431, 0.7962, 0.9296], ["O", 0.3979, 0.3478, 0.4721], ["O", 0.7959, 0.8078, 0.7567], ["O", 0.7175, 0.5071, 0.9477], ["O", 0.0854, 0.9884, 0.6416], ["Hf", 0.6521, 0.4491, 0.6454], ["O", 0.4839, 0.4828, 0.8883], ["Hf", 0.6235, 0.6413, 0.537], ["N", 0.5016, 0.5662, 0.8106], ["Hf", 0.923, 0.7719, 0.8074], ["O", 0.1988, 0.949, 0.5649], ["O", 0.0324, 0.2628, 0.9458], ["N", 0.7778, 0.2383, 0.5131], ["Hf", 0.8877, 0.6213, 0.5877], ["O", 0.8408, 0.914, 0.8392], ["O", 0.2557, 0.9908, 0.9054], ["O", 0.7204, 0.3314, 0.6855]]}, "structure_after_r2scan": {"lattice_angstrom": [[11.347, 0.0, 0.0], [0.0, 11.347, 0.0], [0.0, 0.0, 31.543]], "sites_fractional": [["Al", 0.9904, 0.9774, 0.4495], ["Ga", 0.2747, 0.2711, 0.4411], ["Al", 0.0262, 0.5151, 0.4507], ["Ga", 0.2406, 0.7379, 0.4459], ["Al", 0.4958, 0.0094, 0.4552], ["Ga", 0.718, 0.2113, 0.4586], ["Al", 0.5039, 0.4669, 0.4541], ["Ga", 0.7661, 0.7721, 0.4413], ["As", 0.1239, 0.376, 0.4037], ["As", 0.3782, 0.121, 0.4018], ["As", 0.1262, 0.8719, 0.402], ["As", 0.3897, 0.6187, 0.4101], ["As", 0.6339, 0.3623, 0.4067], ["As", 0.871, 0.1218, 0.4093], ["As", 0.6175, 0.8842, 0.4056], ["As", 0.8755, 0.6175, 0.4061], ["Al", 0.9941, 0.2452, 0.3612], ["Ga", 0.2482, 0.9994, 0.3585], ["Al", 0.9988, 0.7455, 0.3595], ["Ga", 0.2556, 0.5041, 0.3606], ["Al", 0.5033, 0.2507, 0.3594], ["Ga", 0.7507, 0.0032, 0.3603], ["Al", 0.5003, 0.7494, 0.3611], ["Ga", 0.7485, 0.4959, 0.3605], ["As", 0.1246, 0.125, 0.3148], ["As", 0.3754, 0.375, 0.3148], ["As", 0.1246, 0.625, 0.3148], ["As", 0.3754, 0.875, 0.3148], ["As", 0.6246, 0.125, 0.3148], ["As", 0.8754, 0.375, 0.3148], ["As", 0.6246, 0.625, 0.3148], ["As", 0.8754, 0.875, 0.3148], ["Al", 0.0, 0.0, 0.2698], ["Ga", 0.25, 0.25, 0.2698], ["Al", 0.0, 0.5, 0.2698], ["Ga", 0.25, 0.75, 0.2698], ["Al", 0.5, 0.0, 0.2698], ["Ga", 0.75, 0.25, 0.2698], ["Al", 0.5, 0.5, 0.2698], ["Ga", 0.75, 0.75, 0.2698], ["As", 0.1246, 0.375, 0.2248], ["As", 0.3754, 0.125, 0.2248], ["As", 0.1246, 0.875, 0.2248], ["As", 0.3754, 0.625, 0.2248], ["As", 0.6246, 0.375, 0.2248], ["As", 0.8754, 0.125, 0.2248], ["As", 0.6246, 0.875, 0.2248], ["As", 0.8754, 0.625, 0.2248], ["Al", 0.0, 0.25, 0.1799], ["Ga", 0.25, 0.0, 0.1799], ["Al", 0.0, 0.75, 0.1799], ["Ga", 0.25, 0.5, 0.1799], ["Al", 0.5, 0.25, 0.1799], ["Ga", 0.75, 0.0, 0.1799], ["Al", 0.5, 0.75, 0.1799], ["Ga", 0.75, 0.5, 0.1799], ["As", 0.1246, 0.125, 0.1349], ["As", 0.3754, 0.375, 0.1349], ["As", 0.1246, 0.625, 0.1349], ["As", 0.3754, 0.875, 0.1349], ["As", 0.6246, 0.125, 0.1349], ["As", 0.8754, 0.375, 0.1349], ["As", 0.6246, 0.625, 0.1349], ["As", 0.8754, 0.875, 0.1349], ["Al", 0.9973, 0.002, 0.0893], ["Ga", 0.2492, 0.2509, 0.0913], ["Al", 0.9935, 0.5018, 0.0891], ["Ga", 0.2488, 0.7507, 0.0908], ["Al", 0.5031, 0.0028, 0.0883], ["Ga", 0.7499, 0.2498, 0.0886], ["Al", 0.498, 0.5061, 0.0901], ["Ga", 0.7475, 0.7505, 0.0873], ["As", 0.1211, 0.373, 0.0473], ["As", 0.3815, 0.1385, 0.0446], ["As", 0.1193, 0.8698, 0.0469], ["As", 0.3769, 0.6345, 0.0449], ["As", 0.6178, 0.3792, 0.0438], ["As", 0.8773, 0.1276, 0.0411], ["As", 0.6213, 0.8782, 0.0399], ["As", 0.8809, 0.633, 0.0413], ["Al", 0.0427, 0.2199, 0.0014], ["Ga", 0.256, 0.994, 0.0104], ["Al", 0.0156, 0.7564, 0.9904], ["Ga", 0.2261, 0.5233, 0.0069], ["Al", 0.4511, 0.308, 0.0004], ["Ga", 0.7716, 0.9818, 0.9957], ["Al", 0.4624, 0.7849, 0.9968], ["Ga", 0.7385, 0.5165, 0.0027], ["O", 0.3115, 0.9271, 0.838], ["Hf", 0.4397, 0.2417, 0.5186], ["O", 0.7889, 0.5428, 0.5458], ["Hf", 0.5395, 0.5647, 0.7504], ["O", 0.9188, 0.9575, 0.5679], ["Hf", 0.1057, 0.629, 0.9174], ["O", 0.3804, 0.9411, 0.4839], ["Hf", 0.3386, 0.7959, 0.5616], ["O", 0.1662, 0.3671, 0.7544], ["O", 0.879, 0.8544, 0.9823], ["O", 0.0839, 0.2191, 0.8682], ["Hf", 0.9481, 0.3883, 0.6379], ["Pr", 0.8454, 0.6376, 0.713], ["N", 0.5755, 0.1251, 0.4844], ["Hf", 0.4041, 0.493, 0.5858], ["Pr", 0.6647, 0.2011, 0.9113], ["Hf", 0.5132, 0.3903, 0.8272], ["O", 0.3198, 0.5719, 0.6319], ["O", 0.3196, 0.9147, 0.7551], ["Hf", 0.1422, 0.6208, 0.6405], ["O", 0.2809, 0.1533, 0.811], ["O", 0.3783, 0.5325, 0.724], ["Pr", 0.4171, 0.7219, 0.6749], ["O", 0.8758, 0.8838, 0.4689], ["Hf", 0.8332, 0.8478, 0.5304], ["Pr", 0.3535, 0.3334, 0.7078], ["N", 0.1245, 0.6282, 0.9798], ["Hf", 0.6452, 0.8936, 0.739], ["Hf", 0.6231, 0.8887, 0.6115], ["O", 0.4503, 0.6524, 0.5498], ["O", 0.3114, 0.4064, 0.8329], ["O", 0.688, 0.1011, 0.8478], ["Hf", 0.2493, 0.0304, 0.5105], ["N", 0.4546, 0.8403, 0.6091], ["O", 0.6328, 0.8606, 0.6758], ["O", 0.2501, 0.75, 0.5054], ["N", 0.9727, 0.7327, 0.5462], ["O", 0.5675, 0.902, 0.8019], ["O", 0.0129, 0.9985, 0.8925], ["O", 0.9688, 0.523, 0.9109], ["Hf", 0.1618, 0.3115, 0.817], ["O", 0.0534, 0.1796, 0.7845], ["Hf", 0.6536, 0.9359, 0.8564], ["O", 0.0211, 0.5112, 0.5944], ["O", 0.2456, 0.2121, 0.497], ["O", 0.5353, 0.3505, 0.7644], ["O", 0.357, 0.8925, 0.9775], ["O", 0.14, 0.1006, 0.9849], ["Hf", 0.6712, 0.1117, 0.5424], ["Hf", 0.1973, 0.0336, 0.7723], ["O", 0.1911, 0.7297, 0.5879], ["O", 0.114, 0.6379, 0.4599], ["Pr", 0.1577, 0.5859, 0.749], ["O", 0.9939, 0.7352, 0.6335], ["Hf", 0.1239, 0.1216, 0.9209], ["O", 0.5932, 0.5083, 0.587], ["O", 0.6825, 0.4179, 0.8427], ["O", 0.2755, 0.6827, 0.804], ["Hf", 0.0569, 0.8755, 0.5925], ["O", 0.0796, 0.9432, 0.8078], ["O", 0.2688, 0.2262, 0.6509], ["Pr", 0.6501, 0.6102, 0.889], ["O", 0.2797, 0.2096, 0.9071], ["O", 0.7092, 0.7328, 0.4949], ["O", 0.9784, 0.2603, 0.6859], ["O", 0.6779, 0.9313, 0.5448], ["Hf", 0.8705, 0.8897, 0.9189], ["O", 0.351, 0.3338, 0.5665], ["O", 0.8198, 0.2787, 0.7734], ["O", 0.0357, 0.475, 0.5044], ["N", 0.7647, 0.0266, 0.9365], ["Hf", 0.3647, 0.0987, 0.8656], ["O", 0.0646, 0.4969, 0.6763], ["N", 0.5769, 0.263, 0.5598], ["O", 0.9965, 0.7085, 0.7596], ["Hf", 0.1141, 0.1532, 0.6588], ["O", 0.6235, 0.0624, 0.6074], ["Pr", 0.457, 0.1825, 0.6199], ["O", 0.4601, 0.746, 0.8614], ["O", 0.2088, 0.7021, 0.6896], ["O", 0.7155, 0.5335, 0.7576], ["Hf", 0.3472, 0.5935, 0.8543], ["O", 0.7934, 0.3533, 0.6048], ["Hf", 0.645, 0.2314, 0.7317], ["Hf", 0.1374, 0.879, 0.8642], ["Hf", 0.389, 0.846, 0.9114], ["Hf", 0.7191, 0.3737, 0.5477], ["O", 0.3365, 0.4048, 0.9793], ["Hf", 0.403, 0.8123, 0.7967], ["Hf", 0.1197, 0.6333, 0.5262], ["O", 0.4953, 0.9875, 0.8898], ["O", 0.59, 0.489, 0.5004], ["Pr", 0.1418, 0.3432, 0.5475], ["O", 0.0309, 0.7427, 0.8543], ["O", 0.3805, 0.1031, 0.5505], ["O", 0.0888, 0.0232, 0.4871], ["O", 0.2404, 0.5223, 0.5516], ["O", 0.4943, 0.7398, 0.9448], ["O", 0.502, 0.1947, 0.6988], ["O", 0.5085, 0.7482, 0.7446], ["Hf", 0.9789, 0.3607, 0.8919], ["O", 0.8197, 0.627, 0.8285], ["O", 0.498, 0.2775, 0.9492], ["Hf", 0.8236, 0.4603, 0.8038], ["O", 0.6873, 0.0615, 0.7409], ["O", 0.8233, 0.5417, 0.6463], ["O", 0.84, 0.2676, 0.8838], ["O", 0.0524, 0.2709, 0.6088], ["O", 0.9364, 0.4785, 0.7482], ["O", 0.7268, 0.8033, 0.8947], ["Hf", 0.984, 0.3098, 0.7464], ["Hf", 0.3648, 0.3673, 0.9165], ["N", 0.0024, 0.4017, 0.8259], ["O", 0.7318, 0.7433, 0.5845], ["Pr", 0.8972, 0.1213, 0.8313], ["O", 0.2479, 0.7422, 0.8917], ["O", 0.4751, 0.2411, 0.865], ["O", 0.4776, 0.3874, 0.6416], ["O", 0.167, 0.1044, 0.7169], ["O", 0.5949, 0.5852, 0.6829], ["O", 0.239, 0.5055, 0.9024], ["O", 0.0321, 0.7934, 0.9335], ["O", 0.3981, 0.3605, 0.4687], ["O", 0.7815, 0.8039, 0.7555], ["O", 0.7071, 0.5182, 0.9481], ["O", 0.0866, 0.9973, 0.6358], ["Hf", 0.6483, 0.452, 0.6471], ["O", 0.4737, 0.4834, 0.889], ["Hf", 0.6289, 0.6317, 0.5375], ["N", 0.4895, 0.5635, 0.8113], ["Hf", 0.9072, 0.7679, 0.8091], ["O", 0.2106, 0.9354, 0.5613], ["O", 0.0289, 0.2637, 0.9476], ["N", 0.7847, 0.2349, 0.5146], ["Hf", 0.8825, 0.6324, 0.5908], ["O", 0.8325, 0.9188, 0.8366], ["O", 0.2464, 0.9898, 0.907], ["O", 0.7108, 0.3309, 0.6874]]}, "definitions": "The barrier for holes is the channel's valence edge less the insulator's, and that for electrons is the insulator's conduction edge less the channel's. By our own rule, the glass's valence edge passes over one filled level for every 20 anions, which in oxides usually puts it 0.2 to 0.7 eV under the highest, and with nitrogen can put it further. Its conduction edge passes over up to as many empty levels that are spread over fewer than ten atoms.", "run_times": ["r²SCAN and HSE06 on the channel's crystal in our DFT code (8 atoms): 41 s on 16 vCPUs (AMD EPYC).", "melt, quench and vibrations of the glass with PET-MAD, 6 runs (98 atoms): 1,016 to 1,277 s each on 4 vCPUs (Intel Xeon).", "r²SCAN relaxation of the glass in our DFT code, 6 runs (98 atoms): 283 to 910 s each on 16 vCPUs (AMD EPYC, Intel Xeon).", "levels of the glass in our DFT code, once with HSE06 and twice with dielectric-dependent PBE0, 6 runs (98 atoms): 601 to 1,090 s each on 16 vCPUs (Intel Xeon).", "melt and quench of the insulator on the channel with PET-MAD, 10 runs (226 atoms): 621 to 1,468 s each on 16 vCPUs (AMD EPYC, Intel Xeon).", "r²SCAN relaxation of the stack in our DFT code, 10 runs (226 atoms): 269 to 1,190 s each on 16 vCPUs (AMD EPYC, Intel Xeon)."]}